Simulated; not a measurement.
{"formula": "Na2SrThBr8", "space_group": "P2/m", "property": "band gap", "method": {"name": "HSE06, without phonons or spin–orbit coupling, but for the values that name the coupling", "program": "dft"}, "notes": ["The change that spin–orbit coupling makes to the gap is from HSE06 made self-consistent with it."], "structure": {"cell": {"a": 6.624, "b": 8.941, "c": 6.95, "beta": 91.86}, "sites": [["Na", "2i", 0, 0.2374, 0], ["Sr", "1g", 0.5, 0, 0.5], ["Th", "1h", 0.5, 0.5, 0.5], ["Br", "2m", 0.2381, 0, 0.1543], ["Br", "2n", 0.2455, 0.5, 0.1643], ["Br", "4o", 0.2568, 0.269, 0.6551]], "relaxed_in": "r²SCAN+rVV10", "starting_structure": "a calculated one from the Alexandria database"}, "values": {"band_gap_eV": 4.39, "gap_type": "direct", "valence_top_at": "Γ", "conduction_bottom_at": "Γ", "least_direct_gap_eV": 4.39, "band_gap_with_spin_orbit_eV": 4.31, "least_direct_gap_with_spin_orbit_eV": 4.31}, "ground_state": {"method": "r²SCAN+rVV10", "program": "dft", "energy_above_hull_meV_per_atom": 67, "band_gap_eV": 3.53, "band_gap_with_spin_orbit_eV": 3.37, "magnetic_order": "none"}, "notes_on_the_results": {"on_the_method": {"known_error": "In our tests on ten ionic halides to which it gave 4 to 6 eV, HSE06 was 1.1 to 2.6 eV narrower than the measured band gap."}}, "run_times": {"this_property": ["HSE06 single point with band energies, 2 runs (12 atoms): 15 s (12 k-points, bands at 1 k-point) and 18 s (16 k-points, bands at 4 k-points) on 16 vCPUs.", "HSE06+SOC single point with band energies (12 atoms, 12 k-points, bands at 1 k-point): 50 s on 16 vCPUs (Intel Xeon).", "Together these used 22 vCPU-minutes."]}}